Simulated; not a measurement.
{"series": "Wurtzites with 8 La on cation sites, in a cell of 48 formula units, as a film at +3% strain", "what_changes": "the host", "about": "These values are gathered from the members' own records, and the series may have further members that aren't given here. A pair of members is compared in the methods that have both. The methods disagree on it if two put it in opposite orders, each by more than any stated margin, and it's otherwise too close to tell if one is within that margin. Signs are counted likewise. A percentage is null where the mean size is within the margin. Agreement between methods doesn't show that they're right.", "quantities": [{"quantity": "the wurtzite phase's gap, in eV", "methods_and_checks": ["DFT, from structures that the learned potential PET-MAD proposed. Each semilocal functional has its own relaxations, and any other method is a single point on those of r²SCAN+rVV10. A film is a bulk cell, strained from its own composition's stress-free wurtzite phase. The gap counts a defect's level. The nearest checks against measurements follow. The HSE06 gap, against AlScN, AlBN, AlYN and ZnMgO films: 12% off on 13 values (mark 10%); the changes are 39% off; 7 of 8 go the right way. This missed our marks."], "members": [{"member": "AlN", "r²SCAN+rVV10": 2.72, "r²SCAN": 2.75, "PBEsol": 2.19, "LDA": 2.3, "HSE06": 3.51}, {"member": "GaN", "r²SCAN+rVV10": 1.53, "r²SCAN": 1.54, "PBEsol": 1.15, "LDA": 1.28, "HSE06": 2.39}, {"member": "Al0.75Sc0.25N", "r²SCAN+rVV10": 2.32, "r²SCAN": 2.36, "PBEsol": 1.96, "LDA": 1.99, "HSE06": 3.08}, {"member": "Al0.67Sc0.33N", "r²SCAN+rVV10": 2.35, "r²SCAN": 2.37, "PBEsol": 1.97, "LDA": 1.96, "HSE06": 3.09}], "agreement": {"margin": 0.03, "all methods": {"on_each_member's_sign": {"agree": 4, "disagree": 0}, "on_each_pair's_order": {"agree": 5, "disagree": 0, "too_close_to_tell": 1}}, "r²SCAN against r²SCAN+rVV10": {"on_each_member's_sign": {"agree": 4, "disagree": 0}, "on_each_pair's_order": {"agree": 5, "disagree": 0, "too_close_to_tell": 1}, "mean_difference": 0.025, "mean_absolute_difference_as_percent_of_the_mean_size": 1.1, "mean_absolute_difference_in_changes_between_members_as_percent_of_their_mean_size": 2.8}, "PBEsol against r²SCAN+rVV10": {"on_each_member's_sign": {"agree": 4, "disagree": 0}, "on_each_pair's_order": {"agree": 5, "disagree": 0, "too_close_to_tell": 1}, "mean_difference": -0.413, "mean_absolute_difference_as_percent_of_the_mean_size": 18.5, "mean_absolute_difference_in_changes_between_members_as_percent_of_their_mean_size": 14.2}, "LDA against r²SCAN+rVV10": {"on_each_member's_sign": {"agree": 4, "disagree": 0}, "on_each_pair's_order": {"agree": 5, "disagree": 0, "too_close_to_tell": 1}, "mean_difference": -0.348, "mean_absolute_difference_as_percent_of_the_mean_size": 15.6, "mean_absolute_difference_in_changes_between_members_as_percent_of_their_mean_size": 15.8}, "HSE06 against r²SCAN+rVV10": {"on_each_member's_sign": {"agree": 4, "disagree": 0}, "on_each_pair's_order": {"agree": 5, "disagree": 0, "too_close_to_tell": 1}, "mean_difference": 0.787, "mean_absolute_difference_as_percent_of_the_mean_size": 35.3, "mean_absolute_difference_in_changes_between_members_as_percent_of_their_mean_size": 10.8}}}, {"quantity": "the barrier to uniform reversal by the layered hexagonal structure, in meV per formula unit", "methods_and_checks": ["DFT, from structures that the learned potential PET-MAD proposed. Each semilocal functional has its own relaxations, and any other method is a single point on those of r²SCAN+rVV10. A film is a bulk cell, strained from its own composition's stress-free wurtzite phase. A barrier is its top over the starting state, so it leaves out the larger climb from any lower structure on the way. Barriers have no measured values. The nearest checks against measurements follow, for r²SCAN+rVV10. The steepest slope of a uniform reversal's energy against its polarisation, in stress-free cells, against alloy films' coercive fields: 4.0 times as large on 9 values (mark 50%). This missed our marks. In clamped AlScN it's 6 times. Films switch by nuclei and moving walls. That slope's relative changes, against those of coercive fields: the changes are 39% off; 12 of 14 go the right way. This met our marks."], "members": [{"member": "AlN", "r²SCAN+rVV10": 300.8, "r²SCAN": 300.5, "PBEsol": 264.3, "LDA": 273.5, "HSE06": 294.8}, {"member": "GaN", "r²SCAN+rVV10": 361.6, "r²SCAN": 357.7, "PBEsol": 335.8, "LDA": 353.8, "HSE06": 364.8}, {"member": "Al0.75Sc0.25N", "r²SCAN+rVV10": 184.5, "r²SCAN": 189.9, "PBEsol": 147.3, "LDA": 147.5, "HSE06": 184.9}, {"member": "Al0.67Sc0.33N", "r²SCAN+rVV10": 143.5, "r²SCAN": 149.9, "PBEsol": 110.6, "LDA": 109.1, "HSE06": 145.6}], "agreement": {"margin": 2.0, "all methods": {"on_each_member's_sign": {"agree": 4, "disagree": 0}, "on_each_pair's_order": {"agree": 6, "disagree": 0}}, "r²SCAN against r²SCAN+rVV10": {"on_each_member's_sign": {"agree": 4, "disagree": 0}, "on_each_pair's_order": {"agree": 6, "disagree": 0}, "mean_difference": 1.9, "mean_absolute_difference_as_percent_of_the_mean_size": 1.6, "mean_absolute_difference_in_changes_between_members_as_percent_of_their_mean_size": 4.7}, "PBEsol against r²SCAN+rVV10": {"on_each_member's_sign": {"agree": 4, "disagree": 0}, "on_each_pair's_order": {"agree": 6, "disagree": 0}, "mean_difference": -33.1, "mean_absolute_difference_as_percent_of_the_mean_size": 13.4, "mean_absolute_difference_in_changes_between_members_as_percent_of_their_mean_size": 4.9}, "LDA against r²SCAN+rVV10": {"on_each_member's_sign": {"agree": 4, "disagree": 0}, "on_each_pair's_order": {"agree": 6, "disagree": 0}, "mean_difference": -26.6, "mean_absolute_difference_as_percent_of_the_mean_size": 10.8, "mean_absolute_difference_in_changes_between_members_as_percent_of_their_mean_size": 12.3}, "HSE06 against r²SCAN+rVV10": {"on_each_member's_sign": {"agree": 4, "disagree": 0}, "on_each_pair's_order": {"agree": 6, "disagree": 0}, "mean_difference": -0.075, "mean_absolute_difference_as_percent_of_the_mean_size": 1.2, "mean_absolute_difference_in_changes_between_members_as_percent_of_their_mean_size": 3.8}}}, {"quantity": "the barrier on the lowest free path found, in meV per formula unit", "methods_and_checks": ["DFT, from structures that the learned potential PET-MAD proposed. Each semilocal functional has its own relaxations, and any other method is a single point on those of r²SCAN+rVV10. A film is a bulk cell, strained from its own composition's stress-free wurtzite phase. A barrier is its top over the starting state, so it leaves out the larger climb from any lower structure on the way. On a free path the rows of atoms needn't reverse in step, so its barrier depends on the cell's size. The main method is r²SCAN+rVV10. The other methods have only the saddle that is highest in the main one. Barriers have no measured values. The nearest checks against measurements follow, for r²SCAN+rVV10. The steepest slope of a uniform reversal's energy against its polarisation, in stress-free cells, against alloy films' coercive fields: 4.0 times as large on 9 values (mark 50%). This missed our marks. In clamped AlScN it's 6 times. Films switch by nuclei and moving walls. That slope's relative changes, against those of coercive fields: the changes are 39% off; 12 of 14 go the right way. This met our marks."], "members": [{"member": "AlN", "r²SCAN+rVV10": 36.4, "r²SCAN": 32.7, "PBEsol": 37.5, "LDA": 40.0, "HSE06": 33.1}, {"member": "GaN", "r²SCAN+rVV10": 60.0, "r²SCAN": 54.6, "PBEsol": 56.3, "LDA": 60.1, "HSE06": 54.2}, {"member": "Al0.75Sc0.25N", "r²SCAN+rVV10": 23.1, "r²SCAN": 19.9, "PBEsol": 24.4, "LDA": 25.5, "HSE06": 19.2}, {"member": "Al0.67Sc0.33N", "r²SCAN+rVV10": 23.5, "r²SCAN": 21.4, "PBEsol": 21.6, "LDA": 22.2, "HSE06": 20.1}], "agreement": {"margin": 2.0, "all methods": {"on_each_member's_sign": {"agree": 4, "disagree": 0}, "on_each_pair's_order": {"agree": 5, "disagree": 0, "too_close_to_tell": 1}}, "r²SCAN against r²SCAN+rVV10": {"on_each_member's_sign": {"agree": 4, "disagree": 0}, "on_each_pair's_order": {"agree": 5, "disagree": 0, "too_close_to_tell": 1}, "mean_difference": -3.6, "mean_absolute_difference_as_percent_of_the_mean_size": 10.1, "mean_absolute_difference_in_changes_between_members_as_percent_of_their_mean_size": 8.4}, "PBEsol against r²SCAN+rVV10": {"on_each_member's_sign": {"agree": 4, "disagree": 0}, "on_each_pair's_order": {"agree": 5, "disagree": 0, "too_close_to_tell": 1}, "mean_difference": -0.8, "mean_absolute_difference_as_percent_of_the_mean_size": 5.6, "mean_absolute_difference_in_changes_between_members_as_percent_of_their_mean_size": 14.6}, "LDA against r²SCAN+rVV10": {"on_each_member's_sign": {"agree": 4, "disagree": 0}, "on_each_pair's_order": {"agree": 5, "disagree": 0, "too_close_to_tell": 1}, "mean_difference": 1.2, "mean_absolute_difference_as_percent_of_the_mean_size": 5.2, "mean_absolute_difference_in_changes_between_members_as_percent_of_their_mean_size": 13.8}, "HSE06 against r²SCAN+rVV10": {"on_each_member's_sign": {"agree": 4, "disagree": 0}, "on_each_pair's_order": {"agree": 5, "disagree": 0, "too_close_to_tell": 1}, "mean_difference": -4.1, "mean_absolute_difference_as_percent_of_the_mean_size": 11.5, "mean_absolute_difference_in_changes_between_members_as_percent_of_their_mean_size": 6.5}}}, {"quantity": "the polarisation that reverses by the layered hexagonal structure, in μC/cm²", "methods_and_checks": ["DFT, from structures that the learned potential PET-MAD proposed. Each semilocal functional has its own relaxations, and any other method is a single point on those of r²SCAN+rVV10. A film is a bulk cell, strained from its own composition's stress-free wurtzite phase. The nearest checks against measurements follow, for r²SCAN+rVV10. The polarisation, against the remanent one of AlScN, AlBN, AlYN, AlGdN, GaScN and ZnMgO films: 7% off on 15 values (mark 10%); the changes are 37% off; 6 of 6 go the right way. This met our marks."], "members": [{"member": "AlN", "r²SCAN+rVV10": 109.7, "r²SCAN": 109.7, "PBEsol": 107.6, "LDA": 109.2}, {"member": "GaN", "r²SCAN+rVV10": 108.8, "r²SCAN": 108.6, "PBEsol": 107.9, "LDA": 110.0}, {"member": "Al0.75Sc0.25N", "r²SCAN+rVV10": 87.4, "r²SCAN": 87.7, "PBEsol": 84.3, "LDA": 84.8}, {"member": "Al0.67Sc0.33N", "r²SCAN+rVV10": 77.4, "r²SCAN": 78.2, "PBEsol": 73.9, "LDA": 74.0}], "agreement": {"margin": 0.3, "all methods": {"on_each_member's_sign": {"agree": 4, "disagree": 0}, "on_each_pair's_order": {"agree": 5, "disagree": 1}}, "r²SCAN against r²SCAN+rVV10": {"on_each_member's_sign": {"agree": 4, "disagree": 0}, "on_each_pair's_order": {"agree": 6, "disagree": 0}, "mean_difference": 0.225, "mean_absolute_difference_as_percent_of_the_mean_size": 0.3, "mean_absolute_difference_in_changes_between_members_as_percent_of_their_mean_size": 2.8}, "PBEsol against r²SCAN+rVV10": {"on_each_member's_sign": {"agree": 4, "disagree": 0}, "on_each_pair's_order": {"agree": 5, "disagree": 0, "too_close_to_tell": 1}, "mean_difference": -2.4, "mean_absolute_difference_as_percent_of_the_mean_size": 2.5, "mean_absolute_difference_in_changes_between_members_as_percent_of_their_mean_size": 7.4}, "LDA against r²SCAN+rVV10": {"on_each_member's_sign": {"agree": 4, "disagree": 0}, "on_each_pair's_order": {"agree": 5, "disagree": 1}, "mean_difference": -1.33, "mean_absolute_difference_as_percent_of_the_mean_size": 2.0, "mean_absolute_difference_in_changes_between_members_as_percent_of_their_mean_size": 13.4}}}]}